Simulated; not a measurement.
{"property": "capture of carriers at a defect's level", "host": "β-Si₃N₄", "formula": "Si3N4", "space_group": "P6_3/m", "defect": "Ge on a site of Si next to Hf on a site of Si", "symbol": "Ge_Si–Hf_Si", "level": "(-1/-2)", "method": "Every value is calculated by DFT, and not measured, in our plane-wave PAW DFT code. Each is under its method's name: the screened hybrid HSE06; DD-r²SCAN, which is r²SCAN with a share of 1/ε∞ = 0.248 of unscreened exact exchange; the middle-range hybrid HISS; or plain r²SCAN, whose gap is too narrow. The cell has 168 sites, on r²SCAN's lattice, with one mean-value k-point and smooth cutoffs centred on 480 eV (HSE06 and HISS) and 510 eV (DD-r²SCAN and r²SCAN). Each charge's start came from a search of many sites, shapes and spins in r²SCAN and HSE06, on an earlier build. HSE06 relaxed those starts. To find two states that a downhill path joins, one charge's structure is then given the other charge and relaxed. Each method relaxed both states at those spins, and followed each along the line through the minima, with closed shells kept unpolarised. Lower electronic states were searched for at both minima's structures, and not at the other points. The points take a looser SCF tolerance than the default, which moved a test's energy by under 0.2 meV. Where the carrier leaves its orbital on the defect, the difference of the two curves is extended as a straight line. Levels have Kumagai and Oba's correction (Phys. Rev. B 89, 195205), and count from that method's own band edges. The ions beyond the cell are added, as a second vibration that a point charge displaces, to the relaxation energies, Huang–Rhys factors, light, barriers and cross-sections. Cross-sections follow Alkauskas, Yan and Van de Walle (Phys. Rev. B 90, 075202), on each method's anharmonic curves. All take HSE06's electron–phonon coupling with the bands within 26 meV of the edge, uncorrected for the cell's charge, and a point charge's Sommerfeld factor at HSE06's harmonic mean mass. That analysis is by our own code. There is no spin–orbit coupling, dispersion term, vibrational entropy or narrowing of the gap by vibrations.", "lab_check": {"result": "This kind missed most of the marks that were set before it was compared with measurements. Only its levels passed. The figures are HSE06's, mostly for Si, Ge and GaN, and no gate oxide or silicon nitride was checked.", "levels": "Passed in HSE06 and DD-r²SCAN, and missed in the other two. 55 of 57 were found, and missed by 0.13 eV on average (10% of the gap), and by up to 0.67. DD-r²SCAN's missed by 0.13, HISS's by 0.18 and r²SCAN's by 0.28. Differences within a host missed by 0.14 eV, which is 90% of their mean size, though those over 0.2 eV had the right sign in 93% of pairs. The only three in oxides (Ga₂O₃ and ZnO) were all about 0.4 eV too shallow (34 to 71% of their depth). HSE06's gaps of GaN and AlN are 8% too narrow, and the other hybrids' 5 to 16% too wide. Oxides' gaps may be further off.", "relaxation_energies": "Missed. 20 were too large by 0.17 eV on average (53% of the measured mean), as an offset and not a factor, and the other hybrids' were larger still. In GaN about 0.07 eV of that comes from how the measured ones are defined. Changes within a host were good to 28%, and those over 0.1 eV had the right sign in 96% of pairs. Ten phonon energies were 37% too low, largely as they leave out the ions beyond the cell.", "light": "Missed. All 16 energies were too low, by 0.45 eV on average (17%; DD-r²SCAN's missed by 12% and HISS's by 11%) and by up to 1.3 in ZnO, though changes over 0.2 eV within a host all had the right sign. Ten widths in GaN were within 11% on average, but their order was unreliable.", "cross_sections": "Missed badly. 30 of 44 got a value. The 16 that release under three times their relaxation energy were off by a median factor of 10, and by up to 10⁵. The other 14 were off by a median factor of about 6,000, and by up to 10¹⁰ or more, nearly all too low, as were all 7 at attractive centres.", "barriers": "Missed. The cross-sections' own had a value for only 11, which missed by 0.02 eV on average, or as much as their size. Of the 16 classical barriers on the curves, 8 were under 0.1 eV, and the rest were 0.12 to 2.3 eV. So a high barrier or a small cross-section here doesn't show that the real capture is slow."}, "known_error": "A random sample, of 69 levels of 25 defects, was repeated in HSE06 in a cell about twice as large, at one k-point. In gaps over 2 eV the levels moved by 0.3% of the gap on average, the relaxation energies by 1.5% of their mean and the barriers by 5% of theirs. In narrower gaps those were 1.3%, 7% and 27%, the last mostly in a few cases. Cross-sections typically moved under twofold, but at worst by over 10⁵ (in Ge). By the later, fuller set of those repeats, about one in nine distances between the minima, and one in seven Huang–Rhys factors, moved by 10% or more. Searching 26 crossings in all coordinates changed their barriers by about 20% of their mean, and lowered 5 by over 0.1 eV. In a small cell, VASP's HSE06 repeated 172 sums of the two relaxation energies to 0.3% of their mean in the wider gaps, and to 0.5% in the narrower. In one more it ended in another electronic state, and was 55% higher. A barrier that rests on an extended curve is rough. Searching 61 defects again, with three times the random moves, found a lower state at 7 of their 183 stable charges (4%).", "definitions": "Q is the mass-weighted distance along the straight line from the higher charge's minimum (x = 0) to the lower's (x = 1). A charge's relaxation energy is its energy at the other's structure above its own minimum. Its phonon energy is from the cell's curvature along Q about that minimum, and its Huang–Rhys factor counts the phonons in its relaxation. A barrier on the curves is the least classical energy at which the two states meet, with the carrier at its band's edge. Tunnelling or a crossing off the line can make a real activation energy far lower, and a repulsive centre's field adds to it. Marcus's is (released − λ)²/4λ, for the mean relaxation energy λ, where the two are within twofold. A capture is inverted if it releases more than the final charge's relaxation energy. Light's energies are vertical ones, between the level and that band's edge. They're given where they lie in the gap and both charges keep the carrier on the defect, and don't show that it glows. A width is at half height, for a Gaussian. It takes one vibration along the line for all those in the cell, and so is narrower than they would give wherever soft and stiff ones both take part. A cross-section is for direct capture by many phonons alone, into one final structure, and is the coefficient over √(3kT/m), with the density-of-states mass. It leaves out capture through excited or hydrogen-like states, other vibrations, Auger capture and light, so a real one can be far larger. The carrier is taken to be in its band, though many oxides trap holes by themselves. A host's atom between the sites, with an empty site beside it, has sometimes just swung aside by about 1 Å, with its bonds whole. A small v is a vacancy.", "notes_with_values_in_HSE06_unless_they_name_another_method": ["Some of these results are doubtful; see the notes after them."], "band_gap_eV": {"HSE06": 5.77, "DD-r²SCAN": 6.95, "HISS": 6.62, "r²SCAN": 4.99}, "level_above_valence_band_eV": {"HSE06": 5.06, "DD-r²SCAN": 5.75, "HISS": 5.72, "r²SCAN": 4.46}, "distance_between_the_minima_u½Å": {"HSE06": 2.24, "DD-r²SCAN": 2.17, "HISS": 2.23, "r²SCAN": 2.17}, "longest_move_of_an_atom_Å": {"HSE06": 0.22, "DD-r²SCAN": 0.22, "HISS": 0.23, "r²SCAN": 0.22}, "part_of_each_relaxation_energy_from_ions_beyond_the_cell_eV": 0.21, "states": [{"charge": -1, "net_spin_μB": 1, "structure_in_HSE06": "One Ge lies on a 4-fold site of Si, with 4 N at 1.79 to 1.84 Å. One Hf lies 0.35 Å from a 4-fold site of Si, with 5 N at 2.00 to 2.66 Å. Those two atoms are 3.33 Å apart.", "relaxation_energy_eV": {"HSE06": 1.6, "DD-r²SCAN": 1.65, "HISS": 1.72, "r²SCAN": 1.54}, "phonon_energy_meV": {"HSE06": 46, "DD-r²SCAN": 48, "HISS": 48, "r²SCAN": 47}, "Huang_Rhys_factor": {"HSE06": 32.0, "DD-r²SCAN": 31.0, "HISS": 33.0, "r²SCAN": 30.0}}, {"charge": -2, "net_spin_μB": 0, "structure_in_HSE06": "One Ge lies on a 4-fold site of Si, with 4 N at 1.79 to 1.83 Å. One Hf lies 0.37 Å from a 4-fold site of Si, with 5 N at 2.00 to 2.68 Å. Those two atoms are 3.33 Å apart.", "relaxation_energy_eV": {"HSE06": 1.19, "DD-r²SCAN": 1.27, "HISS": 1.31, "r²SCAN": 1.12}, "phonon_energy_meV": {"HSE06": 50, "DD-r²SCAN": 52, "HISS": 52, "r²SCAN": 50}, "Huang_Rhys_factor": {"HSE06": 21.0, "DD-r²SCAN": 22.0, "HISS": 23.0, "r²SCAN": 20.0}}], "electron_capture": {"reaction": "Ge_Si–Hf_Si(-1) + e⁻ → Ge_Si–Hf_Si(-2)", "centre": "repulsive", "energy_released_eV": {"HSE06": 0.71, "DD-r²SCAN": 1.2, "HISS": 0.9, "r²SCAN": 0.52}, "barrier_on_the_curves_eV": {"HSE06": 0.07, "DD-r²SCAN": 0.0, "HISS": 0.05}, "Marcus's_barrier_eV": {"HSE06": 0.09, "DD-r²SCAN": 0.01, "HISS": 0.06, "r²SCAN": 0.12}, "absorbed_light_that_frees_the_carrier_eV": {"HSE06": 2.31, "DD-r²SCAN": 2.86, "HISS": 2.62, "r²SCAN": 2.07}, "direct_multiphonon_cross_section_at_300_K_cm²": {"HSE06": 8.5e-18, "DD-r²SCAN": 8e-17, "HISS": 1.9e-17, "r²SCAN": 1.9e-18}, "its_range_among_the_hybrids_in_decades": 1.0, "in_HSE06": {"coupling_eV_per_u½Å": 0.07, "coupling_taken_at": "Ge_Si–Hf_Si(-2)", "Sommerfeld_factor_at_300_K": 0.0019, "coefficient_at_300_K_cm³_per_s": 1.2e-10, "cross_section_cm²": {"150 K": 8.9e-19, "450 K": 2.6e-17}, "its_activation_energy_near_300_K_eV": 0.08}}, "hole_capture": {"reaction": "Ge_Si–Hf_Si(-2) + h⁺ → Ge_Si–Hf_Si(-1)", "centre": "attractive", "energy_released_eV": {"HSE06": 5.06, "DD-r²SCAN": 5.75, "HISS": 5.72, "r²SCAN": 4.46}, "barrier_rests_on_an_extended_curve_in": "HSE06, DD-r²SCAN, HISS and r²SCAN", "barrier_on_the_curves_eV": {"HSE06": "over 2.5", "DD-r²SCAN": "over 2.5", "HISS": "over 2.5"}, "Marcus's_barrier_eV": {"HSE06": 2.4, "DD-r²SCAN": "over 2.5", "HISS": "over 2.5", "r²SCAN": 1.85}, "emitted_light_eV": {"HSE06": 3.46, "DD-r²SCAN": 4.09, "HISS": 4.0, "r²SCAN": 2.92}, "its_width_at_0_K_eV": {"HSE06": 0.75, "DD-r²SCAN": 0.77, "HISS": 0.79, "r²SCAN": 0.74}, "doubts_on_the_cross_section": "In HSE06 the capture releases over three times its relaxation energy, where one vibration gives far too little, and other routes usually take over. An attractive centre often captures much faster through its hydrogen-like states.", "direct_multiphonon_cross_section_at_300_K_cm²": {"HSE06": "under 1e-24", "DD-r²SCAN": "under 1e-24", "HISS": "under 1e-24", "r²SCAN": "under 1e-24"}, "in_HSE06": {"coupling_eV_per_u½Å": 0.0061, "coupling_taken_at": "Ge_Si–Hf_Si(-1)", "Sommerfeld_factor_at_300_K": 41.0}}, "agreement_between_methods": {"the_level_lies": {"in the gap's upper half": "HSE06, DD-r²SCAN, HISS and r²SCAN"}, "the_lower_barrier_on_the_curves_is": {"the electron's": "HSE06, DD-r²SCAN, HISS and r²SCAN"}, "the_electron's_capture_is": {"not inverted": "HSE06, DD-r²SCAN, HISS and r²SCAN"}, "the_hole's_capture_is": {"inverted": "HSE06, DD-r²SCAN, HISS and r²SCAN"}, "range_of_λ_among_the_hybrids_as_percent_of_its_mean": 8}, "atoms_in_HSE06": {"orbital_that_takes_the_carrier": "By Löwdin's projections at x = 0.5 and one k-point, which can make like atoms differ, it has 38% on Hf1 (mostly d), 13% on Si2 (mostly p), 12% on Si1 (mostly p) and 7% on N9 (mostly p), and 3% on the half of the atoms that is furthest from the defect.", "columns": "atom | place at x = 0, in Å from the defect's middle | move to x = 1, in Å | moments at x = 0 and 1, in μB | Bader charges likewise", "nearest_atoms": ["Ge1 | -1.20 -0.89 0.73 | 0.01 0.00 0.00 | 0.00 0.00 | 2.26 2.25", "Hf1 | 1.20 0.89 -0.73 | -0.01 0.02 0.00 | 0.39 0.00 | 2.16 2.19", "N1 | -0.45 -0.36 -0.81 | 0.00 0.00 0.00 | 0.01 0.00 | -1.99 -1.99", "N2 | -1.46 -2.69 0.75 | 0.00 0.00 0.01 | 0.00 0.00 | -2.17 -2.18", "N3 | -2.89 -0.18 0.74 | 0.00 0.00 0.00 | 0.00 0.00 | -2.19 -2.19", "N4 | -0.39 -0.41 2.30 | 0.00 -0.03 0.01 | 0.00 0.00 | -2.17 -2.17", "N5 | 0.95 1.72 -2.53 | -0.03 -0.04 -0.03 | 0.04 0.00 | -2.30 -2.26", "N6 | 0.92 1.70 1.08 | -0.05 -0.05 0.02 | 0.04 0.00 | -2.30 -2.26", "N7 | 2.59 -0.58 -0.72 | 0.01 0.01 0.00 | 0.01 0.00 | -2.25 -2.27", "N8 | 3.64 1.94 -0.72 | 0.03 0.00 0.00 | 0.01 0.00 | -2.39 -2.39", "Si1 | 0.77 3.35 -2.18 | 0.04 -0.09 0.20 | 0.10 0.00 | 3.15 2.71", "Si2 | 0.77 3.34 0.73 | 0.04 -0.09 -0.20 | 0.11 0.00 | 3.15 2.68", "N9 | -0.11 3.78 -0.72 | -0.06 0.20 0.00 | 0.06 0.00 | -2.44 -2.41", "N10 | 2.37 4.03 -2.17 | 0.02 0.00 -0.01 | 0.02 0.00 | -2.41 -2.40", "N11 | 2.37 4.03 0.74 | 0.02 0.00 0.01 | 0.02 0.00 | -2.41 -2.40", "N12 | -0.07 3.86 -3.66 | 0.01 -0.03 0.06 | 0.01 0.00 | -2.39 -2.36", "N13 | -0.07 3.85 2.22 | 0.02 -0.03 -0.05 | 0.01 0.00 | -2.38 -2.36", "Si3 | -1.69 4.47 -0.72 | -0.06 0.08 0.00 | 0.02 0.00 | 3.18 3.19"]}, "curves_in_HSE06": {"columns": "x | Q in u½Å | the cell's energy in eV above its own minimum, of Ge_Si–Hf_Si(-1) | of Ge_Si–Hf_Si(-2). Brackets mark a point that the curve leaves out, as one charge's electrons are changing their state there or before it, and a dash one that wasn't obtained.", "points": ["-1.35 | -3.03 | 2.563 | –", "-1.02 | -2.29 | 1.424 | –", "-0.69 | -1.54 | 0.615 | (2.227)", "-0.33 | -0.74 | 0.138 | 1.540", "0.00 | 0.00 | 0.000 | 0.988", "0.25 | 0.56 | 0.080 | 0.619", "0.50 | 1.12 | 0.327 | 0.307", "0.75 | 1.68 | 0.759 | 0.085", "1.00 | 2.24 | 1.395 | 0.000", "1.33 | 2.98 | 2.578 | 0.185", "1.58 | 3.55 | 3.772 | 0.630", "1.84 | 4.12 | 5.251 | 1.429", "2.09 | 4.70 | (6.941) | 2.632"]}, "repeats": {"HSE06_in_84_sites_at_one_k_point": {"level_above_valence_band_eV": 5.02, "distance_u½Å": 2.23, "relaxation_energies_eV": [1.62, 1.21], "barriers_eV": {"electron": 0.07, "hole": 2.48}, "sum_of_that_cell's_own_two_relaxation_energies_at_those_structures_eV": {"HSE06 in our DFT code": 2.319, "HSE06 in VASP 6.6.1, at 600 eV": 2.308}}}, "host_crystal": {"primitive_cell_Å": ["0.0000 0.0000 -2.9061", "3.8027 -6.5865 0.0000", "-7.6055 0.0000 0.0000"], "supercell_matrix": [[0, 2, 1], [0, 1, -1], [-4, -1, 0]], "nearest_image_Å": 13.2, "means_over_directions_in_r²SCAN": {"optical_permittivity": 4.02, "static_permittivity": 7.75, "mean_longitudinal_optical_phonon_meV": 130}, "masses_of_one_band_and_valley_in_HSE06": {"electron": {"density_of_states": 0.71, "harmonic_mean": 0.47}, "hole": {"density_of_states": 1.0, "harmonic_mean": 0.96}}}, "notes_on_the_results": {"notes_with_values_in_HSE06_unless_they_name_another_method": ["Ge_Si–Hf_Si(-1) is never the lowest charge (a negative U), by at least 0.30 eV: 0 and -2 are equal at 4.38 eV from the valence band's edge.", "This Ge_Si–Hf_Si(-2) lies 0.98 eV above the lowest that was found at that charge, and so is metastable. The level between the two charges' lowest states is at 4.08 eV from the valence band's edge."]}, "run_times": ["HSE06 relaxation and search for lower electronic states in our DFT code, 4 runs (168 atoms): 18 to 28 s each on one H100.", "HSE06 in our DFT code: both charges' relaxations, the points of both curves, and the searches for lower electronic states, 2 runs (84 to 168 atoms): 80 to 160 s each on one H100.", "HSE06 relaxation of the perfect supercell, and band edges in the primitive cell, in our DFT code, 2 runs (84 to 168 atoms): 14 to 27 s each on one H200.", "HSE06 electron–phonon couplings with the band edges in our DFT code (168 atoms): 103 s on one H100.", "DD-r²SCAN in our DFT code: both charges' relaxations, the points of both curves, and the searches for lower electronic states (168 atoms): 196 s on one H100.", "DD-r²SCAN relaxation of the perfect supercell, and band edges in the primitive cell, in our DFT code (168 atoms): 17 s on one H200.", "HISS in our DFT code: both charges' relaxations, the points of both curves, and the searches for lower electronic states (168 atoms): 248 s on one H100.", "HISS relaxation of the perfect supercell, and band edges in the primitive cell, in our DFT code (168 atoms): 37 s on one H200.", "r²SCAN in our DFT code: both charges' relaxations, the points of both curves, and the searches for lower electronic states (168 atoms): 619 s on 32 vCPUs (AMD EPYC 9755).", "r²SCAN relaxation of the perfect supercell, and band edges in the primitive cell, in our DFT code (168 atoms): 12 s on 32 vCPUs (AMD EPYC)."]}